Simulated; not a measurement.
{"material": "amorphous SiO₂/largely crystalline HfO₂ with an oxide layer of 50% Al and 50% Be, at 3.6×10¹⁴ cations/cm²", "family": "thinner and thicker dipole layers between amorphous silica and largely crystalline hafnia", "design": {"dopant": "Be", "codopant": "Al", "share": 50, "cations": 4}, "added_cations_1e14_per_cm2": {"Al": 1.81, "Be": 1.81}, "method": "Learned potentials made this structure. NEP89 quenched the two films, and PET-MAD relaxed them, and then, with every mass set to 25 u, melted the middle of the stack at 5000 K, held it at 3200 K for 4.5 ps, cooled it to 1400 K in 9 ps and then to 100 K, and relaxed it. r²SCAN at 500 eV (PAW, Γ point, dipole correction) then relaxed it for up to 12 steps, towards 0.12 eV/Å. Atoms tagged 0 stayed where the potentials put them, and those tagged 2 moved as one body. The undoped stacks' and crystalline oxides' values were calculated beforehand in the DFT code, with the same PAW files. A threshold shift is the vacuum step of a blank, which is the same stack with a layer of HfO₂, less this stack's. The blank's layer has as many cations as this one. What HSE06 adds to the blank is taken from a blank with eight. No cell was tested for whether bonds still join the silica to the hafnia.", "check_against_measurements": "At this dose the method failed its check. With La, Al and Y, mean shifts from the blank were 0.165 V off, where predicting no shift gives 0.166, though the three came out in the measured order. From the stack with no layer, which wasn't the check's zero, they were 0.05 V off. The measured values were interpolated or scaled from other doses, and the other elements and quantities are unchecked at this one. Measured with Al alone, in other stacks: +40 mV for each 10¹⁴/cm² (Suarez-Segovia et al., IEEE Electron Device Letters), and +0.12 V for 0.56 nm of its oxide (Zheng et al., IEEE Transactions on Electron Devices, 2022). No measured shift was compared for Be.", "limits": "There is no silicon channel, gate metal or fixed charge, and the layer was put at the interface by hand. The potentials have no explicit long-range electrostatics. PET-MAD's energies favour large dipoles more than r²SCAN's do, so it probably exaggerates differences between layers. The slab's free faces can set its gap. The melt's height is fixed by an assumed volume for each oxide, which the added thickness mostly repeats.", "note": "This is one small glass. Its step scatters from glass to glass by 0.6 to 1.2 V, depending on the layer, so only the mean of many is a prediction. A state's shares are as the DFT code divides it among the atoms, and another division would give other shares.", "zero_of_the_shifts": "The blank only adds HfO₂ to HfO₂, which should shift nothing, yet its vacuum step lies 0.21 ± 0.05 V from that of the stack with no layer, for an unknown cause. So the zero of these shifts is unsure by about that much, and those from the blank were mostly more negative than the measured ones.", "threshold_shift_of_all_cells_V": {"mean": 0.135, "standard_error": 0.071, "cells": 126, "mean_from_the_stack_with_no_layer": 0.341}, "r2SCAN": {"vacuum_step_hafnia_less_silica_eV": -1.318, "slab_gap_eV": 4.571, "highest_filled_state_shares": {"O": 0.96, "Si": 0.0, "Hf": 0.04, "Al": 0.0, "Be": 0.0}, "lowest_empty_state_shares": {"O": 0.4, "Si": 0.0, "Hf": 0.6, "Al": 0.0, "Be": 0.0}, "threshold_shift_V": -0.079, "largest_force_left_eV_per_angstrom": 0.112, "dopants": {"Al": {"effective_coordination_number": 3.54, "oxygen_bond_angstrom": 1.759, "share_of_its_oxygens_on_Si": 0.62, "share_of_its_oxygens_on_Hf": 0.38}, "Be": {"effective_coordination_number": 3.31, "oxygen_bond_angstrom": 1.562, "share_of_its_oxygens_on_Si": 0.8, "share_of_its_oxygens_on_Hf": 0.2}}, "Si_O_Si_bridges": 41, "oxygens_on_one_Si": 14, "O_O_bonds": 0}, "structure_from_the_learned_potentials": {"cell_angstrom": [10.5, 10.5, 27.0], "elements": "O Si Si Si O O O Si O O O Si Si O Si O Si Si Si O Si O O Si O O O Si Si O O O O O Si O O Si O O Si O O O O Si O O Si O O O O Si O Si O O O Si Si O O Si O O O O O O O O O O O O O O O Hf O O O Hf O O O Hf O O Hf O Hf O O O O Hf O O O Hf O O Hf O O Hf Hf Hf O O O Hf O Hf O O O O O Hf Hf Hf Hf O O O Hf Hf O O Hf O O O Hf Hf Hf O Hf O O O O O O O Al Be Al Be O", "tags": "001111000001101110010001101001100011101001111100110101001111100011011110122121111112121212212111211222211221211221212212121221111222122211212221111111111", "positions_angstrom": [[3.377, 3.662, 5.792], [4.443, 4.417, 6.776], [7.058, 6.434, 8.988], [10.406, 2.655, 14.851], [7.163, 8.962, 12.229], [1.088, 6.304, 11.623], [4.053, 10.207, 8.241], [3.452, 9.07, 7.238], [10.32, 10.194, 5.606], [0.429, 7.787, 6.889], [9.6, 4.135, 7.104], [4.246, 8.577, 11.542], [4.599, 0.436, 9.59], [0.727, 4.237, 5.148], [3.974, 4.39, 13.948], [3.662, 1.78, 9.648], [1.232, 7.816, 11.054], [1.226, 7.245, 8.238], [0.24, 4.218, 8.222], [3.014, 5.272, 12.989], [5.361, 7.169, 6.72], [0.87, 9.965, 8.061], [9.397, 2.346, 5.115], [6.891, 7.634, 11.433], [0.911, 1.002, 10.061], [4.699, 8.564, 6.334], [7.677, 2.757, 10.035], [9.644, 3.925, 5.517], [10.428, 0.563, 8.736], [0.495, 9.144, 11.709], [8.956, 0.417, 9.489], [4.219, 6.012, 6.653], [7.773, 5.666, 7.748], [6.551, 6.678, 5.728], [0.907, 0.21, 11.644], [5.165, 3.373, 10.765], [10.302, 3.58, 9.617], [0.819, 9.331, 6.561], [4.086, 2.911, 13.364], [2.749, 7.837, 8.076], [1.814, 3.294, 5.995], [7.803, 7.403, 10.072], [9.21, 2.683, 13.823], [4.409, 10.084, 10.946], [3.908, 9.079, 15.905], [1.966, 4.926, 11.782], [6.019, 4.172, 6.384], [0.948, 5.666, 8.334], [7.632, 1.129, 10.193], [6.23, 0.665, 9.503], [9.992, 1.498, 7.482], [7.122, 3.963, 12.319], [1.41, 1.772, 5.585], [3.896, 3.386, 9.779], [2.364, 9.515, 6.11], [7.235, 5.285, 6.238], [2.799, 8.1, 11.034], [2.252, 0.478, 12.442], [0.587, 7.834, 9.585], [6.696, 3.837, 10.764], [7.014, 5.162, 13.409], [4.112, 3.984, 8.301], [5.928, 7.349, 8.248], [10.37, 1.303, 5.901], [6.626, 5.199, 9.928], [10.235, 1.269, 12.063], [1.483, 3.366, 7.593], [7.731, 0.959, 11.818], [5.361, 7.623, 10.873], [5.472, 5.089, 14.172], [2.766, 4.348, 10.462], [8.346, 4.826, 5.122], [1.531, 9.053, 17.541], [3.337, 5.314, 20.068], [10.336, 0.063, 20.064], [8.75, 9.155, 17.196], [6.836, 7.841, 19.877], [9.95, 1.515, 16.035], [0.973, 3.726, 12.136], [3.334, 8.161, 17.666], [5.149, 6.713, 18.18], [1.396, 2.221, 14.486], [3.465, 1.493, 16.154], [10.337, 3.84, 21.453], [1.536, 1.49, 18.272], [8.585, 2.546, 21.825], [6.792, 4.218, 16.399], [1.586, 1.176, 20.347], [8.511, 0.117, 13.982], [5.086, 7.798, 21.833], [3.337, 3.838, 21.45], [3.297, 6.602, 16.359], [5.088, 1.176, 20.347], [4.821, 3.965, 17.864], [1.548, 6.587, 18.23], [8.574, 1.421, 18.203], [3.335, 2.587, 19.864], [8.317, 0.21, 15.961], [5.078, 1.482, 18.242], [1.59, 4.986, 21.884], [3.336, 0.06, 20.061], [8.586, 6.432, 20.364], [1.586, 2.546, 21.818], [4.876, 0.328, 14.359], [1.605, 5.463, 16.503], [8.587, 10.243, 21.881], [10.337, 5.316, 20.072], [6.828, 8.07, 17.672], [10.336, 9.096, 21.46], [10.336, 2.618, 17.775], [5.153, 9.282, 18.042], [5.086, 2.545, 21.819], [10.329, 2.591, 19.866], [8.516, 5.411, 16.4], [5.087, 4.985, 21.883], [10.406, 7.986, 17.775], [10.328, 7.843, 19.878], [8.584, 7.8, 21.839], [1.65, 3.948, 17.755], [6.835, 2.589, 19.865], [8.211, 5.232, 14.445], [8.586, 1.179, 20.35], [3.148, 1.361, 14.036], [5.089, 6.428, 20.361], [6.838, 3.838, 21.452], [3.394, 4.365, 15.491], [6.524, 9.342, 15.753], [6.773, 1.423, 16.285], [5.049, 0.252, 16.571], [3.337, 9.094, 21.456], [6.838, 5.314, 20.069], [1.588, 10.241, 21.878], [6.897, 2.807, 17.794], [5.085, 10.241, 21.879], [1.584, 7.8, 21.831], [8.588, 4.987, 21.885], [5.119, 5.428, 16.549], [3.233, 2.649, 17.784], [6.837, 9.094, 21.459], [8.751, 3.947, 17.856], [1.587, 6.429, 20.361], [6.837, 0.061, 20.064], [3.334, 7.839, 19.876], [6.793, 6.702, 16.234], [8.53, 6.744, 18.185], [10.468, 3.997, 15.842], [7.039, 6.483, 12.529], [10.388, 6.59, 16.256], [0.223, 2.68, 11.013], [7.692, 10.205, 12.725], [5.059, 9.092, 14.527], [8.908, 1.427, 13.007], [4.389, 8.4, 13.128]]}, "structure_after_r2SCAN": {"cell_angstrom": [10.5, 10.5, 27.0], "elements": "O Si Si Si O O O Si O O O Si Si O Si O Si Si Si O Si O O Si O O O Si Si O O O O O Si O O Si O O Si O O O O Si O O Si O O O O Si O Si O O O Si Si O O Si O O O O O O O O O O O O O O O Hf O O O Hf O O O Hf O O Hf O Hf O O O O Hf O O O Hf O O Hf O O Hf Hf Hf O O O Hf O Hf O O O O O Hf Hf Hf Hf O O O Hf Hf O O Hf O O O Hf Hf Hf O Hf O O O O O O O Al Be Al Be O", "tags": "001111000001101110010001101001100011101001111100110101001111100011011110122121111112121212212111211222211221211221212212121221111222122211212221111111111", "positions_angstrom": [[3.377, 3.662, 5.792], [4.443, 4.417, 6.776], [7.045, 6.425, 8.977], [10.256, 2.775, 14.807], [7.244, 9.038, 12.098], [0.994, 6.301, 11.578], [4.053, 10.207, 8.241], [3.452, 9.07, 7.238], [10.32, 10.194, 5.606], [0.429, 7.787, 6.889], [9.6, 4.135, 7.104], [4.221, 8.6, 11.53], [4.564, 0.454, 9.588], [0.727, 4.237, 5.148], [3.878, 4.473, 13.891], [3.614, 1.787, 9.622], [1.199, 7.82, 11.05], [1.226, 7.245, 8.238], [0.24, 4.218, 8.222], [2.965, 5.364, 12.901], [5.361, 7.169, 6.72], [0.87, 9.965, 8.061], [9.397, 2.346, 5.115], [6.894, 7.693, 11.378], [0.885, 0.991, 10.078], [4.699, 8.564, 6.334], [7.619, 2.804, 9.987], [9.644, 3.925, 5.517], [10.428, 0.563, 8.736], [0.454, 9.135, 11.716], [8.936, 0.457, 9.484], [4.219, 6.012, 6.653], [7.773, 5.666, 7.748], [6.551, 6.678, 5.728], [0.84, 0.206, 11.654], [5.107, 3.368, 10.768], [10.293, 3.571, 9.612], [0.819, 9.331, 6.561], [3.953, 2.984, 13.326], [2.749, 7.837, 8.076], [1.814, 3.294, 5.995], [7.821, 7.37, 10.049], [9.122, 2.8, 13.714], [4.321, 10.115, 10.943], [3.736, 9.164, 15.88], [1.909, 4.947, 11.729], [6.019, 4.172, 6.384], [0.948, 5.666, 8.334], [7.6, 1.177, 10.166], [6.193, 0.677, 9.511], [9.992, 1.498, 7.482], [7.051, 4.035, 12.284], [1.41, 1.772, 5.585], [3.85, 3.391, 9.767], [2.364, 9.515, 6.11], [7.235, 5.285, 6.238], [2.774, 8.064, 11.07], [2.16, 0.486, 12.487], [0.583, 7.861, 9.57], [6.629, 3.861, 10.737], [6.914, 5.235, 13.365], [4.112, 3.984, 8.301], [5.928, 7.349, 8.248], [10.37, 1.303, 5.901], [6.524, 5.218, 9.9], [10.17, 1.272, 12.059], [1.483, 3.366, 7.593], [7.669, 1.055, 11.796], [5.361, 7.711, 10.818], [5.373, 5.158, 14.103], [2.715, 4.364, 10.419], [8.346, 4.826, 5.122], [1.345, 9.159, 17.507], [3.133, 5.437, 20.031], [10.132, 0.186, 20.028], [8.572, 9.272, 17.182], [6.632, 7.964, 19.841], [9.744, 1.659, 15.986], [0.958, 3.727, 12.123], [3.144, 8.263, 17.636], [4.951, 6.834, 18.138], [1.25, 2.316, 14.492], [3.286, 1.581, 16.14], [10.133, 3.963, 21.417], [1.338, 1.614, 18.231], [8.381, 2.669, 21.788], [6.603, 4.338, 16.393], [1.383, 1.299, 20.311], [8.375, 0.235, 13.981], [4.882, 7.921, 21.797], [3.133, 3.961, 21.414], [3.094, 6.703, 16.334], [4.884, 1.298, 20.311], [4.613, 4.09, 17.83], [1.338, 6.694, 18.198], [8.382, 1.533, 18.157], [3.131, 2.71, 19.828], [8.137, 0.327, 15.956], [4.887, 1.607, 18.214], [1.386, 5.109, 21.848], [3.133, 0.183, 20.025], [8.383, 6.555, 20.328], [1.382, 2.669, 21.782], [4.722, 0.421, 14.348], [1.402, 5.59, 16.462], [8.383, 10.366, 21.845], [10.134, 5.439, 20.036], [6.637, 8.18, 17.638], [10.132, 9.218, 21.424], [10.157, 2.741, 17.734], [4.961, 9.405, 18.033], [4.883, 2.668, 21.783], [10.125, 2.714, 19.83], [8.328, 5.532, 16.384], [4.883, 5.108, 21.847], [10.218, 8.105, 17.743], [10.124, 7.965, 19.842], [8.38, 7.922, 21.803], [1.475, 4.067, 17.696], [6.631, 2.712, 19.828], [8.073, 5.301, 14.441], [8.382, 1.302, 20.314], [3.003, 1.463, 14.04], [4.885, 6.55, 20.325], [6.634, 3.961, 21.416], [3.275, 4.481, 15.419], [6.358, 9.452, 15.751], [6.584, 1.534, 16.261], [4.874, 0.364, 16.56], [3.133, 9.217, 21.42], [6.635, 5.437, 20.033], [1.384, 10.364, 21.842], [6.707, 2.919, 17.761], [4.882, 10.364, 21.843], [1.38, 7.922, 21.795], [8.385, 5.11, 21.849], [4.925, 5.538, 16.512], [3.045, 2.763, 17.756], [6.633, 9.216, 21.423], [8.576, 4.066, 17.823], [1.383, 6.551, 20.325], [6.634, 0.184, 20.028], [3.13, 7.962, 19.84], [6.599, 6.82, 16.192], [8.327, 6.863, 18.156], [10.304, 4.114, 15.793], [6.973, 6.568, 12.506], [10.189, 6.71, 16.227], [0.194, 2.678, 11.015], [7.62, 10.295, 12.697], [4.903, 9.192, 14.535], [8.823, 1.499, 12.98], [4.42, 8.421, 13.11]]}, "run_times": ["melt and quench of 2 cells with the learned potential PET-MAD, 64 runs (153 atoms): 2,022 to 5,559 s each on 4 vCPUs (AMD EPYC, Intel Xeon).", "r²SCAN relaxation, 128 runs (153 atoms): 87 to 717 s each on 16 vCPUs (AMD EPYC, Intel Xeon).", "HSE06 single point, 4 runs (153 atoms): 352 to 826 s each on 16 vCPUs (AMD EPYC, Intel Xeon)."]}